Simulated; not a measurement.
{"formula": "La3MgAg4", "space_group": "P4/mmm", "property": "optical response and colour of a metal", "method": {"name": "r²SCAN", "program": "dft", "known_error": "In our tests on 21 metals, its reflectance near 633 nm missed the measured one by 4 percentage points in the median, but by 19 to 28 in copper, TiN and AuAl₂, and in an earlier test by 38 in VN."}, "notes": ["The spectrum is that of independent particles, without local fields or spin–orbit coupling. The free electrons' damping isn't calculated, but taken as 0.1 eV. The transitions between bands are smeared by 0.1 eV, and their lifetimes, which would smooth peaks and dips, are left out.", "A reflectance is a flat surface's at normal incidence, and the colour is that of its mirror reflection in daylight. They and ε are means over polarisations. The film is free-standing and has that mean ε, and the sunlight is AM1.5G. The sphere is far smaller than the wavelength, and a value for a range is a mean over photon energy.", "r²SCAN puts the filled d bands of Ag too high, so any transitions from them begin too low, in a true metal by some tenths of an eV. These are the figures of the magnetic order that is given, and can change much with that order. The plasma energy and colour can be far off if the moments are false. r²SCAN misplaces the f levels of La, so the transitions from or to them are unreliable.", "The lowest plasmon is taken as the first energy at which ε₁ rises through zero with an ε₂ under 2, or under 5 if that zero is sharp. The strongest peak of energy loss can lie far higher. Over 8 eV ε₁ often grazes zero, so the plasmon can be many eV wide, and another zero could have counted. Its energy hasn't been tested against measurement."], "caution": "The crystal's structure or ground state is in some doubt; see the notes after the results.", "values": {"unscreened_plasma_energy_of_free_electrons_eV": 4.34, "least_unscreened_plasma_energy_over_polarisations_eV": 3.79, "polarisation_of_plasmon_and_onset": "across c", "lowest_plasmon_eV": 10.29, "interband_onset_eV": null, "reflectance_percent": {"450 nm": 54, "550 nm": 61, "633 nm": 63, "650 nm": 63}, "permittivity_at_633_nm": {"ε1": -8.3, "ε2": 16}, "interband_ε2": {"0.5 eV": 85, "0.75 eV": 37, "1 eV": 25, "1.25 eV": 21, "1.5 eV": 19, "2 eV": 15, "3 eV": 6.8, "5 eV": 4.5}, "plasmonic_quality_−ε1/ε2_at_633_nm": 0.53, "colour_CIELAB": {"L*": 82, "a*": 0, "b*": 7, "C*": 7}, "sunlight_absorbed_by_an_opaque_piece_percent": 35, "daylight_through_a_10_nm_film_percent": 33, "width_of_hyperbolic_range_eV": 0.0, "absorption_of_a_small_sphere_in_water_um2_per_um3": {"400 to 700 nm": 27, "700 to 1350 nm": 5.8}, "mean_interband_ε2_from_800_to_2500_nm": 31}, "structure": {"cell": {"a": 3.643, "c": 15.261}, "sites": [["La", "1a", 0, 0, 0], ["La", "2g", 0, 0, 0.2665], ["Mg", "1b", 0, 0, 0.5], ["Ag", "2h", 0.5, 0.5, 0.1326], ["Ag", "2h", 0.5, 0.5, 0.4037]], "relaxed_in": "r²SCAN", "starting_structure": "a calculated one from the Alexandria database"}, "ground_state": {"method": "r²SCAN", "program": "dft", "energy_above_hull_meV_per_atom": 69, "magnetic_order": "ferromagnetic", "kind_of_order_is_decided_in_this_method": false}, "notes_on_the_results": {"notes": ["The free electrons' plasma energy is 4.34 eV (4.6 across c and 3.8 along c). The plasmon is given for light polarised across c, where the crystal conducts best. With the transitions between bands, the lowest plasmon lies at 10.29 eV, where that polarisation's ε₁ rises through zero and ε₂, with the free electrons' part, is 0.80.", "For light polarised across c, the ε₂ of the transitions between bands is already over 1 at 0.3 eV, the lowest energy that is looked at, so no onset is given. A clear window, in which it stays under 1 just above the plasmon, is looked for only where the plasmon lies under 5 eV.", "At 633 nm, depending on the polarisation, it reflects 62% across c and 65% along c, a contrast of 3 points.", "The absorption of a small sphere of it in water has no strong, clear peak between 0.5 and 5 eV, but rises to 78 μm² per μm³ by 5 eV. The sphere's plasmon needs ε₁ near −3.5 and a small ε₂.", "From 4.96 eV to 6.05 eV, ε₁ is negative for one polarisation and positive for another. But to count as hyperbolic it has to be larger in size than ε₂ in both, and no such range is 0.05 eV wide. Within that stretch it comes nearest at 5.67 eV, where ε is −1.2 + 5.2i across c and 1.1 + 4.8i along c.", "The remaining notes are on the crystal's structure and ground state.", "The magnetic order is undecided, since the lowest states are too close to rank with confidence. DFT often gives a metal weak moments that the real one lacks, so this one's may not be real."]}, "run_times": {"this_property": ["r²SCAN single point with independent-particle optics (8 atoms, 484 k-points, 242-point k-mesh for the optics, 155 bands, k·p interpolation between the k-points, spin-polarised): 5.2 min on 4 vCPUs (Intel Xeon)."]}}